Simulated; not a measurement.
{"material": "amorphous Mg₀.₆Al₀.₄O₁.₂ on InGaP₂", "family": "amorphous insulators on silicon, germanium and other cubic channels", "design": {"channel": "InGaP2", "host": "Mg", "guest": "Al", "share": 0.4, "nitrogen": 0}, "what": "one cell of amorphous Mg₀.₆Al₀.₄O₁.₂", "formula": "Al24Mg36O72", "method": "Quenched from the melt with the learned potential PET-MAD, which also gave the vibrations, and relaxed with its cell in r²SCAN (our DFT code). The gap with vibrations is from one snapshot, so its difference from the gap at rest is noisy. A gap is at Γ. It passes over one filled level for every 20 anions, and up to as many empty ones that are spread over fewer than ten atoms. The optical permittivity is from r²SCAN in VASP.", "check_against_measurements": {"summary": "This method failed its check, against internal photoemission from one group on 12 channels and photoemission from seven groups on silicon. Between channels, a change in the insulator's conduction edge over the channel's valence edge was 0.68 eV off (root mean square), where 0.5 was allowed and predicting no change gives 0.70. A change of insulator was 0.69 eV off for electrons, against 0.64, and 0.87 for holes, against 0.92. Without silica, both were about twice as far off as predicting no change. Against internal photoemission, the conduction edges of insulators other than silica lay 0.5 eV too low on silicon, on average, and 0.5 eV too high on germanium. Barriers for holes were 0.7 eV too high on average, and Al₂O₃'s and HfO₂'s on silicon 0.9 to 2.3 eV too high. Nine of the alloy channels weren't compared, SiGe among them. The channel's gap, which the barrier for electrons subtracts, is unchecked, as are the density, the permittivity and the bonds.", "properties": {}}, "caveats": ["By our own rule, a cell is partly crystallised if its cations' strongest Bragg peak is over half a perfect crystal's. Glassy ones have 0.15 to 0.4 of it, and some lie between.", "The hybrid's gaps of these glasses can miss those of real films by about 2 eV either way. Silica's is 9.9 eV against a measured 8.9 (Afanas'ev and Stesmans, 2000)."], "quench_ps": 13.8, "partly_crystallised": false, "density_g_cm3": 2.903, "optical_permittivity_zz": 2.746, "gap_ev": {"r2scan": 3.903, "hse06": 4.914, "dielectric_dependent_pbe0": 6.757, "dielectric_dependent_pbe0_with_vibrations": 6.527}, "cations": {"Al": {"anions_around": 4.125, "median_bond_angstrom": 1.777}, "Mg": {"anions_around": 4.611, "median_bond_angstrom": 2.027}}, "largest_force_left_ev_angstrom": 0.041, "structure_from_learned_potential": {"lattice_angstrom": [[11.555, 0.0, 0.0], [0.0, 11.555, 0.0], [0.0, 0.0, 11.555]], "sites_fractional": [["O", 0.8645, 0.6729, 0.1543], ["Al", 0.8692, 0.6956, 0.4376], ["Al", 0.7116, 0.0537, 0.6841], ["Mg", 0.2508, 0.8443, 0.6208], ["O", 0.2197, 0.2122, 0.2585], ["O", 0.602, 0.2392, 0.1569], ["O", 0.8761, 0.5345, 0.7439], ["O", 0.2873, 0.8481, 0.1692], ["Al", 0.9381, 0.0235, 0.8143], ["O", 0.7383, 0.242, 0.3567], ["Mg", 0.9024, 0.0674, 0.0842], ["O", 0.0751, 0.5136, 0.2376], ["O", 0.1145, 0.7148, 0.6807], ["Mg", 0.4654, 0.8549, 0.1128], ["O", 0.9442, 0.8785, 0.767], ["O", 0.2091, 0.6019, 0.069], ["Mg", 0.6287, 0.9776, 0.8884], ["Mg", 0.3598, 0.8757, 0.8461], ["Al", 0.9851, 0.5394, 0.8582], ["O", 0.3417, 0.0009, 0.5936], ["O", 0.9242, 0.497, 0.9926], ["O", 0.5926, 0.5545, 0.3272], ["Mg", 0.1021, 0.8574, 0.4035], ["O", 0.3884, 0.4316, 0.1857], ["O", 0.7139, 0.0241, 0.0437], ["Al", 0.6989, 0.3535, 0.1046], ["O", 0.09, 0.3508, 0.6008], ["O", 0.699, 0.6599, 0.898], ["Al", 0.4967, 0.6743, 0.654], ["Mg", 0.4828, 0.4816, 0.4486], ["Al", 0.1334, 0.2022, 0.1331], ["Mg", 0.2178, 0.0903, 0.6669], ["O", 0.6425, 0.7139, 0.6363], ["Mg", 0.3523, 0.0964, 0.4545], ["Mg", 0.468, 0.59, 0.2101], ["O", 0.3674, 0.2447, 0.9959], ["Al", 0.6141, 0.1741, 0.2982], ["Mg", 0.7155, 0.8431, 0.5413], ["O", 0.611, 0.9545, 0.7232], ["Al", 0.3582, 0.0993, 0.0309], ["O", 0.4012, 0.788, 0.6995], ["O", 0.8062, 0.26, 0.0434], ["Mg", 0.0609, 0.2749, 0.7535], ["Al", 0.3355, 0.7937, 0.3186], ["Mg", 0.518, 0.9523, 0.3423], ["O", 0.8726, 0.741, 0.5849], ["O", 0.11, 0.2991, 0.0237], ["Mg", 0.7779, 0.6766, 0.7249], ["O", 0.2543, 0.7743, 0.9363], ["Al", 0.997, 0.8046, 0.6451], ["O", 0.9632, 0.151, 0.4743], ["O", 0.3542, 0.0395, 0.8935], ["O", 0.0465, 0.9151, 0.5503], ["Mg", 0.75, 0.6015, 0.2575], ["O", 0.2105, 0.2064, 0.8005], ["Al", 0.9415, 0.7954, 0.2066], ["Mg", 0.7791, 0.1803, 0.5036], ["Al", 0.593, 0.7322, 0.9856], ["Mg", 0.425, 0.1886, 0.8367], ["Mg", 0.4833, 0.9201, 0.6227], ["O", 0.9918, 0.1753, 0.1909], ["Mg", 0.6236, 0.5034, 0.8612], ["O", 0.19, 0.9352, 0.7692], ["O", 0.8076, 0.0091, 0.5712], ["O", 0.0107, 0.1054, 0.7009], ["O", 0.1006, 0.4534, 0.814], ["O", 0.2847, 0.4592, 0.6461], ["O", 0.8474, 0.3296, 0.5784], ["O", 0.651, 0.8026, 0.1108], ["Al", 0.834, 0.3905, 0.7179], ["Mg", 0.7448, 0.2282, 0.8787], ["O", 0.6497, 0.0247, 0.2668], ["O", 0.3209, 0.6397, 0.2925], ["Mg", 0.03, 0.5932, 0.101], ["O", 0.1153, 0.9902, 0.3063], ["Al", 0.5946, 0.1193, 0.0619], ["O", 0.3514, 0.4553, 0.8975], ["O", 0.3495, 0.9741, 0.3316], ["O", 0.4767, 0.6518, 0.0463], ["O", 0.7676, 0.4246, 0.2192], ["O", 0.9914, 0.3477, 0.3736], ["O", 0.9894, 0.6841, 0.9031], ["O", 0.4848, 0.7943, 0.2784], ["O", 0.6572, 0.1793, 0.6235], ["O", 0.9039, 0.302, 0.8204], ["Mg", 0.7187, 0.4215, 0.3982], ["O", 0.5161, 0.8535, 0.9347], ["Mg", 0.8803, 0.2921, 0.2527], ["O", 0.4713, 0.0362, 0.1081], ["Mg", 0.3333, 0.6148, 0.9541], ["Al", 0.2403, 0.9921, 0.2258], ["Mg", 0.2222, 0.3449, 0.9115], ["O", 0.8673, 0.5476, 0.3997], ["O", 0.8681, 0.925, 0.1801], ["O", 0.5839, 0.1524, 0.9122], ["Al", 0.3932, 0.4462, 0.7498], ["O", 0.2346, 0.1988, 0.52], ["O", 0.9743, 0.765, 0.3534], ["O", 0.217, 0.0689, 0.0873], ["O", 0.1118, 0.5499, 0.4817], ["O", 0.7367, 0.7454, 0.3885], ["Mg", 0.5687, 0.7167, 0.4119], ["Al", 0.7184, 0.9279, 0.1648], ["Al", 0.2403, 0.3507, 0.5408], ["O", 0.6892, 0.3725, 0.7642], ["Mg", 0.2736, 0.6087, 0.456], ["O", 0.2492, 0.7873, 0.4489], ["Al", 0.2028, 0.7546, 0.0793], ["Al", 0.5967, 0.3166, 0.6492], ["Al", 0.9613, 0.0366, 0.5743], ["O", 0.6096, 0.423, 0.0065], ["O", 0.0038, 0.0526, 0.9457], ["O", 0.4981, 0.5568, 0.754], ["Mg", 0.1063, 0.7947, 0.8408], ["Al", 0.9803, 0.3003, 0.514], ["Mg", 0.2396, 0.5151, 0.211], ["O", 0.4623, 0.3109, 0.7229], ["Mg", 0.4455, 0.3867, 0.0357], ["O", 0.4447, 0.6321, 0.5152], ["Mg", 0.8418, 0.6549, 0.9913], ["Mg", 0.1726, 0.0567, 0.8938], ["Mg", 0.3613, 0.3008, 0.2962], ["O", 0.3248, 0.4105, 0.4254], ["Al", 0.0172, 0.5017, 0.3726], ["Mg", 0.9494, 0.3319, 0.9856], ["O", 0.6042, 0.3971, 0.5237], ["O", 0.4777, 0.1808, 0.3632], ["Mg", 0.1249, 0.5329, 0.6538], ["Mg", 0.0826, 0.1512, 0.3481], ["O", 0.7913, 0.0719, 0.8125], ["O", 0.5642, 0.8862, 0.4842], ["O", 0.0641, 0.7773, 0.1231]]}, "structure_after_r2scan": {"lattice_angstrom": [[11.401, -0.057, 0.107], [-0.057, 11.174, -0.167], [0.107, -0.167, 12.011]], "sites_fractional": [["O", 0.8628, 0.6725, 0.1654], ["Al", 0.8747, 0.6921, 0.4354], ["Al", 0.6934, 0.0575, 0.6792], ["Mg", 0.2447, 0.8383, 0.6192], ["O", 0.2312, 0.1924, 0.2397], ["O", 0.6076, 0.2462, 0.1592], ["O", 0.874, 0.5439, 0.7574], ["O", 0.2878, 0.8545, 0.1697], ["Al", 0.9243, 0.0128, 0.8104], ["O", 0.744, 0.2488, 0.3612], ["Mg", 0.8929, 0.075, 0.0764], ["O", 0.0788, 0.4983, 0.2431], ["O", 0.1163, 0.7046, 0.6794], ["Mg", 0.4661, 0.859, 0.1215], ["O", 0.9139, 0.8632, 0.7549], ["O", 0.2071, 0.6004, 0.0723], ["Mg", 0.6262, 0.9845, 0.8857], ["Mg", 0.3728, 0.8653, 0.8476], ["Al", 0.9843, 0.5451, 0.865], ["O", 0.3189, 0.0115, 0.5894], ["O", 0.929, 0.5012, 0.9967], ["O", 0.587, 0.5595, 0.3163], ["Mg", 0.1045, 0.8665, 0.4068], ["O", 0.3877, 0.4254, 0.1751], ["O", 0.7107, 0.0224, 0.047], ["Al", 0.7095, 0.3547, 0.0961], ["O", 0.0877, 0.3443, 0.6111], ["O", 0.7051, 0.6641, 0.908], ["Al", 0.5055, 0.6806, 0.6555], ["Mg", 0.5024, 0.4843, 0.4444], ["Al", 0.1315, 0.1988, 0.1266], ["Mg", 0.1935, 0.0748, 0.6843], ["O", 0.6482, 0.7428, 0.6671], ["Mg", 0.3354, 0.1063, 0.4553], ["Mg", 0.4686, 0.586, 0.2051], ["O", 0.3649, 0.2432, 0.9853], ["Al", 0.6171, 0.1885, 0.2954], ["Mg", 0.715, 0.8309, 0.5425], ["O", 0.5583, 0.0154, 0.7352], ["Al", 0.353, 0.0961, 0.0215], ["O", 0.3979, 0.7929, 0.6943], ["O", 0.8087, 0.25, 0.0315], ["Mg", 0.0605, 0.2796, 0.758], ["Al", 0.3322, 0.8052, 0.3157], ["Mg", 0.5153, 0.9709, 0.3531], ["O", 0.8789, 0.7256, 0.5777], ["O", 0.112, 0.2992, 0.0239], ["Mg", 0.7912, 0.7053, 0.748], ["O", 0.2565, 0.7717, 0.9385], ["Al", 0.9968, 0.7932, 0.6453], ["O", 0.9504, 0.1366, 0.4815], ["O", 0.3499, 0.0302, 0.8901], ["O", 0.0492, 0.9085, 0.5572], ["Mg", 0.7515, 0.5852, 0.2628], ["O", 0.1974, 0.1969, 0.8055], ["Al", 0.9424, 0.802, 0.2128], ["Mg", 0.7697, 0.132, 0.4738], ["Al", 0.5939, 0.7322, 0.9912], ["Mg", 0.4447, 0.164, 0.8235], ["Mg", 0.4684, 0.9359, 0.619], ["O", 0.9905, 0.1791, 0.1875], ["Mg", 0.6274, 0.5064, 0.8574], ["O", 0.1728, 0.9266, 0.7707], ["O", 0.7961, 0.9903, 0.5774], ["O", 0.9997, 0.0974, 0.7021], ["O", 0.1026, 0.4583, 0.8181], ["O", 0.2908, 0.4562, 0.6399], ["O", 0.8525, 0.3511, 0.5814], ["O", 0.6452, 0.8032, 0.115], ["Al", 0.8362, 0.3961, 0.7222], ["Mg", 0.7421, 0.2325, 0.8774], ["O", 0.6526, 0.0323, 0.2705], ["O", 0.3232, 0.6445, 0.2881], ["Mg", 0.0271, 0.5851, 0.1167], ["O", 0.1117, 0.994, 0.306], ["Al", 0.5929, 0.1231, 0.0644], ["O", 0.3575, 0.4532, 0.8877], ["O", 0.3419, 0.9806, 0.3349], ["O", 0.4738, 0.6499, 0.0478], ["O", 0.7856, 0.4233, 0.2028], ["O", 0.9953, 0.3304, 0.3847], ["O", 0.9851, 0.6964, 0.9041], ["O", 0.4856, 0.8102, 0.2825], ["O", 0.6669, 0.1813, 0.6009], ["O", 0.9023, 0.3052, 0.8207], ["Mg", 0.7599, 0.4087, 0.4546], ["O", 0.5226, 0.8518, 0.9327], ["Mg", 0.8847, 0.2976, 0.2571], ["O", 0.4639, 0.0417, 0.1053], ["Mg", 0.3316, 0.6087, 0.959], ["Al", 0.2397, 0.0118, 0.2263], ["Mg", 0.2308, 0.3332, 0.9128], ["O", 0.8808, 0.5375, 0.402], ["O", 0.8669, 0.9312, 0.1812], ["O", 0.5853, 0.1594, 0.9241], ["Al", 0.3959, 0.4413, 0.7428], ["O", 0.2114, 0.222, 0.469], ["O", 0.9762, 0.7693, 0.3532], ["O", 0.2076, 0.0605, 0.0746], ["O", 0.1376, 0.5153, 0.4799], ["O", 0.7368, 0.7362, 0.3985], ["Mg", 0.5655, 0.7234, 0.3982], ["Al", 0.7166, 0.9314, 0.1661], ["Al", 0.2302, 0.3742, 0.5179], ["O", 0.6892, 0.3669, 0.7628], ["Mg", 0.2926, 0.6082, 0.4479], ["O", 0.25, 0.7869, 0.4479], ["Al", 0.202, 0.7594, 0.0792], ["Al", 0.6013, 0.3167, 0.6457], ["Al", 0.951, 0.0254, 0.5807], ["O", 0.6207, 0.422, 0.9994], ["O", 0.9879, 0.0443, 0.9375], ["O", 0.5042, 0.5569, 0.7467], ["Mg", 0.116, 0.7811, 0.8398], ["Al", 0.9803, 0.2886, 0.5244], ["Mg", 0.2427, 0.5157, 0.2055], ["O", 0.4654, 0.2998, 0.7177], ["Mg", 0.4521, 0.3837, 0.0275], ["O", 0.4633, 0.641, 0.5157], ["Mg", 0.845, 0.6629, 0.0046], ["Mg", 0.163, 0.0481, 0.8998], ["Mg", 0.364, 0.301, 0.292], ["O", 0.3426, 0.422, 0.4175], ["Al", 0.0301, 0.4861, 0.377], ["Mg", 0.9525, 0.3309, 0.9826], ["O", 0.6133, 0.4119, 0.5355], ["O", 0.4802, 0.1836, 0.3634], ["Mg", 0.1298, 0.5237, 0.6631], ["Mg", 0.0879, 0.1632, 0.3511], ["O", 0.7748, 0.0636, 0.8045], ["O", 0.5679, 0.903, 0.4906], ["O", 0.0621, 0.776, 0.1267]]}, "run_times": ["r²SCAN and HSE06 on the channel's crystal in our DFT code (8 atoms): 85 s on 16 vCPUs (Intel Xeon).", "melt, quench and vibrations of the glass with PET-MAD, 6 runs (132 atoms): 1,480 to 3,333 s each on 4 vCPUs (AMD EPYC, Intel Xeon).", "r²SCAN relaxation of the glass in our DFT code, 6 runs (132 atoms): 103 to 296 s each on 16 vCPUs (AMD EPYC).", "levels of the glass in our DFT code, once with HSE06 and twice with dielectric-dependent PBE0, 6 runs (132 atoms): 271 to 443 s each on 16 vCPUs (AMD EPYC).", "melt and quench of the insulator on the channel with PET-MAD, 10 runs (265 atoms): 565 to 5,473 s each on 16 vCPUs (AMD EPYC, Intel Xeon).", "r²SCAN relaxation of the stack in our DFT code, 10 runs (265 atoms): 177 to 570 s each on 16 vCPUs (AMD EPYC, Intel Xeon)."]}